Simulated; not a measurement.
{"formula": "Bi2PdAuO6", "space_group": "P2_1/c", "property": "effective masses", "method": {"name": "r²SCAN without spin–orbit coupling or phonons, as the bare bands' conductivity masses, averaged over each edge's carriers at 300 K", "program": "The DFT code and BoltzTraP2 26.3.1", "known_error": "We have no test on magnets or on bands as narrow as its holes', whose masses depend strongly on the functional, and whose real carriers often hop as small polarons."}, "notes": ["A carrier's mass is the harmonic mean over directions.", "The distance to the next band is the least at one k-point, among the states within 0.1 eV of the edge.", "Spin–orbit coupling on its heavy atoms can change the masses markedly.", "The moments are held in their order, which a real crystal may have lost at 300 K. Another order, even of nearly the same energy, can halve or double a heavy mass.", "The remaining notes are on the crystal's structure and ground state.", "r²SCAN can choose the wrong magnetic order, or give one to a crystal that really has none."], "caution": "Some of these results are doubtful; see the notes after them.", "structure": {"cell": {"a": 5.528, "b": 5.502, "c": 10.871, "beta": 119.91}, "sites": [["Bi", "4e", 0.2894, 0.0419, 0.7886], ["Pd", "2a", 0, 0, 0], ["Au", "2d", 0.5, 0, 0.5], ["O", "4e", 0.0866, 0.1044, 0.1946], ["O", "4e", 0.3273, 0.7065, 0.0924], ["O", "4e", 0.3228, 0.1798, -0.0035]], "relaxed_in": "r²SCAN", "starting_structure": "a calculated one from the Alexandria database"}, "values": {"electron_mass_mₑ": 1.1, "electron_masses_by_direction_mₑ": {"at 6° from a": 0.79, "along b": 0.8, "at 6° from the normal to the ab plane": 4.3}, "electron_density_of_states_mass_mₑ": 1.5, "effective_density_of_conduction_states_at_300_K_per_cm3": 4.8e+19, "distance_to_the_next_conduction_band_of_its_spin_eV": 0.06, "hole_mass_mₑ": 4.1, "hole_masses_by_direction_mₑ": {"at 10° from a": 2.7, "along b": 3.9, "at 10° from the normal to the ab plane": 8.6}, "hole_density_of_states_mass_mₑ": 6.9, "effective_density_of_valence_states_at_300_K_per_cm3": 4.5e+20, "distance_to_the_next_valence_band_of_its_spin_eV": 0.0}, "ground_state": {"method": "r²SCAN", "program": "dft", "energy_above_hull_meV_per_atom": 114, "magnetic_order": "antiferromagnetic"}, "notes_on_the_results": {"notes": ["The gap of these bands, 0.39 eV, is well under HSE06's, 1.36, but HSE06 can overstate the gaps of such compounds, so either may be the nearer.", "The real crystal may be a metal, without these band edges.", "The magnetic cell is twice as large as the crystal's primitive cell. That folds the bands, so the next band can be the same one, brought from another wavevector.", "The remaining notes are on the crystal's structure and ground state.", "The ground state's band edges weren't searched for again with spin–orbit coupling, so its gap with that may be too wide.", "Without a U, the gap in r²SCAN of a compound with moments on an open d shell can be several times too narrow."]}, "run_times": {"this_property": ["r²SCAN single point with band energies, 9 runs (40 atoms, 189 k-points, spin-polarised): from 1.9 min (bands at 1 k-point) to 8.0 min (bands at 230 k-points) on 16 vCPUs (AMD EPYC), summing to 45 min.", "BoltzTraP2, band interpolation and Boltzmann transport (40 atoms, 14 bands, 545 irreducible k-points): 17 s on 4 vCPUs (AMD EPYC).", "Together these used 12 vCPU-hours."]}}